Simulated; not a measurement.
{"material": "amorphous B₄₇N₂₉Si₂₄ at 2.443 g/cm³", "family": "covalent amorphous films", "design": {"base": "B", "second": "Si", "second_percent": 24, "third": "N", "third_percent": 29, "fourth": null, "fourth_percent": 0, "packing": 87}, "nominal_atomic_percent": {"B": 47.0, "N": 29.0, "Si": 24.0}, "method": "One cell of this glass, which learned potentials quenched from the melt and DFT then relaxed. One cell's values scatter about the glass's. Springs hindered gas molecules from forming while it was hot, and where there is Si they also hinder any O from bonding to C or H. The density is an input. So fast a quench leaves far more dangling bonds than a real film has, and the composition may really crystallise or unmix. VASP then calculated the cells in r²SCAN+rVV10 at one k-point, without spin. A cell counts as relaxed if no force is over 0.15 eV/Å. A learned potential proposes how the ions follow a strain or a field, and directions in which it slides are pinned. That can leave one cell's modulus a fifth too high. The moduli are Voigt's averages, an upper bound. Neighbours are counted within 0.4 Å of the sum of their covalent radii but not across four-membered rings, and their means are over the atoms other than hydrogen. The mean bond length averages each kind of bond's median, and leaves out bonds to hydrogen. The formation energy is from the elements' crystals and molecules, whose runs had their own cutoff and k-meshes, with no correction. The electrons' responses are plain r²SCAN's. The spectrum is of independent electrons on a finer mesh, with the empty bands raised by HSE06's shift. The index is at 633 nm, from ε∞ in a finite field, with that spectrum's dispersion. A defect's absorption can pull a cell's index below √ε∞.", "check_against_measurements": {"summary": "Against measurements on deposited films, at their measured densities, this method's mean error, and its root-mean-square error in a change, were: Young's modulus 15% high and 31% (9 cases, and 4 with no value); index 31% high and 76% (10 cases, and 7 with no value); dielectric constant κ 4% low and 23% (13 cases, and 1 with no value). Over amorphous materials of all sorts, they were 1% high and 2% for 50 bond lengths, and 1% high and 13% for 53 coordination numbers. The index did no better than predicting no change. No formation energy or thermal conductivity was compared.", "properties": {"Young's modulus": {"bar": "missed, with an error in a change of 31%, against a bar of 22% and 143% for predicting no change", "least_change_taken_as_resolved": "37%"}, "dielectric constant κ": {"bar": "missed, with an error in a change of 23%, against a bar of 15% and 40% for predicting no change", "least_change_taken_as_resolved": "27%"}, "mean bond length": {"bar": "missed, with an error in a change of 2.7% among films, against a bar of 2% and 22% for predicting no change", "least_change_taken_as_resolved": "4%"}, "mean coordination number": {"bar": "missed, with an error in a change of 13% (15% among films), against a bar of 10% and 69% for predicting no change", "least_change_taken_as_resolved": "17%"}}, "failed": {"refractive index": "an error in a change of 76%, against a bar of 3.5% and 18% for predicting no change"}}, "atoms_in_the_cell": {"B": 47, "N": 29, "Si": 24}, "density_g_per_cm3": 2.443, "youngs_modulus_gpa": 170.565, "mean_coordination": 3.88, "mean_bond_length_angstrom": 1.777, "formation_energy_ev_per_atom": -0.305, "pressure_gpa": 3.074, "bulk_modulus_gpa": 131.624, "shear_modulus_gpa": 66.418, "failures": [], "structure_from_the_learned_potential": {"cubic_cell_side_angstrom": 10.259, "positions_angstrom": {"B": [[9.708, 8.062, 6.486], [1.564, 3.216, 10.092], [2.139, 8.565, 6.008], [3.107, 2.401, 9.34], [7.108, 2.275, 1.422], [3.514, 3.296, 6.985], [5.163, 3.795, 8.514], [0.478, 3.704, 8.685], [5.147, 8.217, 5.798], [0.951, 8.688, 7.258], [3.582, 6.566, 1.76], [3.66, 9.095, 6.341], [0.285, 0.048, 7.692], [8.733, 9.609, 0.513], [3.926, 8.236, 7.769], [6.063, 6.066, 9.117], [5.189, 8.425, 9.936], [5.71, 6.329, 4.386], [1.802, 0.913, 7.981], [1.57, 9.505, 8.693], [0.649, 0.609, 9.318], [1.342, 2.168, 8.868], [1.885, 4.26, 5.329], [5.132, 1.556, 2.829], [1.45, 4.717, 7.672], [9.189, 10.16, 2.12], [1.507, 2.689, 1.499], [2.193, 5.088, 3.213], [9.891, 6.351, 6.754], [6.036, 6.78, 1.211], [6.225, 3.937, 3.288], [0.434, 1.917, 0.218], [8.982, 4.467, 1.663], [1.395, 6.132, 0.361], [7.661, 3.563, 2.467], [1.551, 4.785, 9.501], [1.788, 7.163, 7.539], [6.808, 8.344, 6.076], [4.993, 10.071, 5.872], [4.495, 8.583, 2.018], [3.012, 1.894, 1.508], [8.141, 8.759, 6.852], [2.925, 0.061, 3.079], [10.174, 0.241, 0.681], [8.54, 8.442, 5.117], [5.423, 10.186, 8.284], [2.335, 9.896, 7.159]], "N": [[4.936, 7.157, 2.069], [4.883, 8.882, 8.594], [4.678, 7.182, 4.939], [1.488, 0.185, 3.296], [9.213, 3.806, 8.725], [2.88, 6.308, 2.979], [1.777, 7.809, 4.879], [2.924, 6.441, 0.531], [7.237, 5.874, 8.349], [3.616, 8.999, 3.098], [2.309, 4.027, 6.676], [0.499, 7.283, 0.267], [0.944, 6.049, 7.297], [3.946, 2.984, 8.335], [6.035, 0.599, 9.367], [3.66, 1.708, 0.24], [6.0, 1.43, 1.652], [3.667, 1.171, 2.593], [5.42, 0.576, 7.026], [6.389, 3.329, 7.901], [4.488, 2.989, 5.978], [5.237, 2.904, 3.352], [3.129, 7.054, 8.085], [4.79, 9.268, 0.805], [5.882, 7.185, 10.084], [7.781, 2.158, 0.181], [2.749, 4.157, 4.209], [5.559, 4.971, 4.123], [4.961, 5.113, 9.086]], "Si": [[7.831, 4.305, 7.83], [0.575, 9.116, 2.596], [3.32, 5.764, 9.25], [7.669, 6.767, 4.262], [9.037, 7.62, 0.148], [0.398, 1.449, 2.658], [0.112, 7.389, 4.47], [9.086, 3.064, 3.806], [8.512, 5.147, 5.782], [4.374, 3.766, 4.481], [8.622, 0.396, 7.372], [7.732, 0.679, 9.546], [0.736, 4.553, 1.869], [5.94, 2.197, 6.629], [5.06, 0.699, 0.467], [9.074, 3.218, 0.089], [5.977, 0.262, 4.212], [7.943, 6.191, 1.834], [1.256, 8.851, 0.289], [8.42, 7.173, 8.124], [0.178, 4.944, 4.528], [3.251, 7.578, 4.061], [8.149, 9.968, 3.848], [7.934, 1.661, 5.424]]}}, "structure_relaxed_by_dft": {"cubic_cell_side_angstrom": 10.259, "positions_angstrom": {"B": [[9.722, 8.097, 6.497], [1.531, 3.263, 10.145], [2.196, 8.539, 5.998], [3.109, 2.371, 9.364], [7.09, 2.353, 1.396], [3.519, 3.263, 6.999], [5.18, 3.746, 8.541], [0.489, 3.641, 8.653], [5.107, 8.246, 5.812], [0.991, 8.676, 7.266], [3.531, 6.579, 1.747], [3.643, 9.167, 6.342], [0.374, 0.004, 7.569], [8.675, 9.62, 0.457], [3.972, 8.272, 7.779], [6.062, 6.027, 9.142], [5.225, 8.426, 9.932], [5.671, 6.393, 4.348], [1.811, 0.894, 8.1], [1.565, 9.484, 8.736], [0.671, 0.593, 9.386], [1.377, 2.179, 8.932], [1.871, 4.246, 5.364], [5.126, 1.605, 2.825], [1.539, 4.752, 7.708], [9.185, 10.051, 2.074], [1.523, 2.705, 1.53], [2.192, 5.111, 3.229], [9.917, 6.373, 6.832], [5.991, 6.747, 1.204], [6.222, 3.995, 3.265], [0.458, 1.926, 0.29], [9.014, 4.516, 1.572], [1.399, 6.21, 0.169], [7.643, 3.659, 2.421], [1.505, 4.812, 9.466], [1.884, 7.141, 7.462], [6.814, 8.336, 6.036], [5.053, 10.077, 5.861], [4.491, 8.591, 2.007], [3.008, 1.905, 1.544], [8.133, 8.729, 6.867], [2.916, 0.075, 3.077], [10.073, 0.289, 0.634], [8.569, 8.464, 5.129], [5.439, 10.216, 8.271], [2.303, 9.906, 7.19]], "N": [[4.9, 7.151, 2.058], [4.962, 8.889, 8.581], [4.65, 7.222, 4.941], [1.461, 0.177, 3.269], [9.244, 3.736, 8.646], [2.82, 6.347, 2.963], [1.745, 7.821, 4.882], [2.889, 6.42, 0.496], [7.25, 5.832, 8.4], [3.595, 9.009, 3.077], [2.298, 3.984, 6.708], [0.458, 7.281, 0.284], [1.022, 6.052, 7.254], [3.947, 2.956, 8.351], [6.019, 0.667, 9.342], [3.645, 1.683, 0.267], [6.013, 1.459, 1.66], [3.665, 1.199, 2.644], [5.45, 0.594, 7.0], [6.404, 3.304, 7.903], [4.507, 3.025, 5.984], [5.253, 2.936, 3.365], [3.203, 7.058, 8.058], [4.839, 9.273, 0.804], [5.842, 7.146, 10.082], [7.784, 2.189, 0.162], [2.747, 4.212, 4.251], [5.533, 5.038, 4.08], [4.982, 5.051, 9.128]], "Si": [[7.831, 4.287, 7.812], [0.563, 9.048, 2.652], [3.368, 5.748, 9.218], [7.657, 6.782, 4.294], [8.993, 7.616, 0.147], [0.385, 1.41, 2.569], [0.108, 7.355, 4.493], [9.012, 2.967, 3.725], [8.496, 5.167, 5.802], [4.385, 3.813, 4.49], [8.662, 0.379, 7.37], [7.716, 0.697, 9.546], [0.635, 4.372, 2.176], [5.952, 2.218, 6.606], [5.076, 0.709, 0.477], [9.08, 3.239, 0.046], [6.004, 0.248, 4.177], [7.871, 6.131, 1.845], [1.226, 8.856, 0.322], [8.452, 7.1, 8.123], [0.133, 4.889, 4.605], [3.222, 7.608, 4.061], [8.16, 9.959, 3.808], [7.938, 1.62, 5.425]]}}, "run_times": ["melt and quenches on learned NEPs in LAMMPS, and an anneal on PET-MAD-S 1.6, 6 runs (100 atoms): 2,922 to 7,096 s each on 4 vCPUs (AMD EPYC, Intel Xeon).", "r²SCAN+rVV10 relaxation in VASP, 5 runs (100 atoms): 407 to 1,134 s each on 16 vCPUs (AMD EPYC, Intel Xeon).", "r²SCAN response to a field in VASP, 3 runs (100 atoms): 731 to 1,610 s each on 16 vCPUs (AMD EPYC, Intel Xeon).", "r²SCAN+rVV10 force constants in VASP, with no result: 241 s on 16 vCPUs (Intel Xeon).", "r²SCAN+rVV10 elastic constants in VASP, 5 runs (100 atoms): 603 to 1,476 s each on 16 vCPUs (AMD EPYC).", "HSE06 levels in VASP, 4 runs (100 atoms): 79 to 147 s each on 16 vCPUs (AMD EPYC, Intel Xeon).", "r²SCAN optical spectrum in VASP, 4 runs (100 atoms): 237 to 489 s each on 16 vCPUs (AMD EPYC, Intel Xeon).", "r²SCAN+rVV10 force constants in VASP, 2 runs (100 atoms): 388 to 409 s each on 16 vCPUs (Intel Xeon).", "r²SCAN response to a field in VASP, with no result: 3,175 s on 16 vCPUs (AMD EPYC)."]}